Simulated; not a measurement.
{"formula": "CsCd2", "space_group": "Imma", "property": "orbital make-up of the electronic states", "method": {"name": "r²SCAN, with Löwdin's projections of the states", "program": "our DFT code", "known_error": "In our tests on 61 crystals, our DFT code and VASP agreed within 0.05 eV on a centre and 1 point on a share nine times in ten, but another choice of orbitals often changes a share by 10 to 60% of itself, and typically moves a centre by 0.1 eV, or by 0.3 for an early metal's d and 0.7 for a metal's p."}, "notes": ["Our DFT code projects the states on free atoms' orbitals, made orthogonal by Löwdin's method, and our own script averages over energy, so counts and shares are approximate.", "A shell's centre is the mean energy of the middle 80% of its filled states, over all its element's atoms, and its marks are the means around their 10% and 90% points. Its count includes its share of the bonds, so a formally empty shell has one too.", "In our tests against measurement (in arXiv:1505.05245 and arXiv:2007.11150), r²SCAN put the d states of Zn and Cd 1.6 to 3.2 eV too high.", "Energies are from the Fermi level, and states are counted down to −17 eV. A shell may have gaps between its marks, so its centre is a mean and needn't be a level. Weight in a distant band can pull a mark far out, and the centre too.", "Densities of states are of both spins, and are converged to about 5%, except beside narrow peaks and in dips. Those at the Fermi level are averaged over about 0.1 eV, so beside a steep edge they take in its tail.", "The empty d shell of Cs isn't projected on, though those of Ca, Sr and Ba are. So the other atoms' figures take in part of that weight, and can read up to about a fifth higher than they would beside one of those three.", "These states are calculated without spin–orbit coupling, which would split Cs 5p."], "caution": "Some of these results are doubtful; see the notes after them.", "values": {"filled_shells": {"Cs 5p": {"electrons_per_atom": 6.0, "centre_eV": -10.25, "lower_mark_eV": -10.5, "upper_mark_eV": -9.8}, "Cd 4d": {"electrons_per_atom": 10.0, "centre_eV": -9.13, "lower_mark_eV": -9.4, "upper_mark_eV": -8.8}}, "states_at_the_fermi_level_per_eV_per_atom": 0.67, "mean_states_per_eV_per_atom_in_ranges_from_the_fermi_level": {"−1.5 to 0 eV": 0.35, "−0.3 to 0 eV": 0.69, "0 to 0.3 eV": 0.74, "0 to 1.5 eV": 0.62}, "shares_at_the_fermi_level_percent": {"the rest": 100}, "states_at_the_fermi_level_per_eV_per_atom_of_its_element": {"Cd 4d": 0.002}}, "structure": {"cell": {"a": 5.507, "b": 9.167, "c": 8.825}, "sites": [["Cs", "4e", 0, 0.25, 0.0733], ["Cd", "8h", 0, 0.084, 0.6675]], "relaxed_in": "r²SCAN", "starting_structure": "a calculated one, made by putting other elements into a structure from the Materials Project or the Crystallography Open Database and relaxing it with the learned potential PET-OMat"}, "ground_state": {"method": "r²SCAN", "program": "our DFT code", "energy_above_hull_meV_per_atom": 59, "magnetic_order": "none"}, "notes_on_the_results": {"notes": ["Within 1.5 eV of the Fermi level the density of states, per eV and atom and averaged over about 0.1 eV, is highest (0.94) at +0.80 eV. It stays above half of that from −0.38 to +1.18 eV. Within 1.5 eV of the Fermi level it is lowest (0.16) at the lower end of that range.", "The rest of the states lies in shells that aren't named, such as most elements' outer s, or in no orbital, as between the atoms. At the Fermi level it is so large that the named shells are a poor description. Most metals' empty p shells aren't projected on, so their neighbours' counts and shares take in part of that weight."]}, "run_times": {"this_property": ["Our DFT code, r²SCAN single point with density of states (6 atoms, 8×8×8 k-mesh, 14×14×14 k-mesh for the density of states): 43 s on 16 vCPUs (Intel Xeon)."]}}